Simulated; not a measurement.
{"formula": "C9H14BrCl3", "space_group": "P-1", "property": "electric field gradients and quadrupole couplings", "method": {"name": "r²SCAN+rVV10", "program": "dft", "known_error": "In our tests on 74 crystals, 83 quadrupole couplings of various elements lay typically 10% from the measured ones, and within 25% four times in five, though small ones can be far off."}, "notes": ["The gradients are for atoms at rest. Vzz is the tensor's principal value of largest size. A coupling is the size of eQVzz/h, for the isotope's tabulated quadrupole moment Q (Stone, IAEA, INDC(NDS)-0833, 2021). A site's number counts its element's sites in the structure's order.", "Our tests had no ²H. Where water or a CH₃, NH₃ or NH₄ group turns, a measured coupling is an average, and can be far smaller.", "The remaining notes are on the crystal's structure and ground state.", "In a crystal of molecules, the gap in r²SCAN+rVV10 was typically 35 to 45% narrower than by G₀W₀ in our tests."], "caution": "Some of these results are doubtful; see the notes after them.", "structure": {"cell": {"a": 7.433, "b": 8.739, "c": 9.116, "alpha": 89.5, "beta": 77.97, "gamma": 71.65}, "sites": [["C", "2i", 0.0498, 0.3605, 0.1671], ["C", "2i", 0.0804, 0.4852, 0.2677], ["C", "2i", 0.1308, 0.1816, 0.1948], ["C", "2i", 0.2934, 0.482, 0.2461], ["C", "2i", 0.3068, 0.6532, 0.2327], ["C", "2i", 0.353, 0.111, 0.1693], ["C", "2i", 0.3564, 0.2434, 0.4225], ["C", "2i", 0.3962, 0.3973, 0.3689], ["C", "2i", 0.4266, 0.0968, 0.3136], ["H", "2i", -0.0089, 0.6044, 0.2435], ["H", "2i", 0.0235, 0.4705, 0.3858], ["H", "2i", 0.0626, 0.1577, 0.3074], ["H", "2i", 0.1069, 0.6108, 0.8223], ["H", "2i", 0.0839, 0.1149, 0.1174], ["H", "2i", 0.1084, 0.3784, 0.0498], ["H", "2i", 0.2005, 0.2661, 0.4644], ["H", "2i", 0.3509, 0.482, 0.4676], ["H", "2i", 0.3744, 0.4224, 0.1362], ["H", "2i", 0.3956, -0.0035, 0.3739], ["H", "2i", 0.4004, -0.0101, 0.1154], ["H", "2i", 0.4216, 0.1818, 0.091], ["H", "2i", 0.4197, 0.2102, 0.5206], ["H", "2i", 0.4472, 0.6289, 0.6695], ["Br", "2i", 0.2823, 0.9811, 0.7415], ["Cl", "2i", 0.1704, 0.7806, 0.3981], ["Cl", "2i", 0.2188, 0.7436, 0.0737], ["Cl", "2i", 0.4461, 0.348, 0.7945]], "relaxed_in": "r²SCAN+rVV10", "starting_structure": "a measured one from the Crystallography Open Database"}, "values": {"sites": {"C1": {"Vzz_1e21_V_per_m2": -0.62, "asymmetry": 0.94}, "C2": {"Vzz_1e21_V_per_m2": 1.07, "asymmetry": 0.58}, "C3": {"Vzz_1e21_V_per_m2": -0.68, "asymmetry": 0.97}, "C4": {"Vzz_1e21_V_per_m2": 1.78, "asymmetry": 0.31}, "C5": {"Vzz_1e21_V_per_m2": -3.58, "asymmetry": 0.05}, "C6": {"Vzz_1e21_V_per_m2": 0.92, "asymmetry": 0.92}, "C7": {"Vzz_1e21_V_per_m2": -0.77, "asymmetry": 0.92}, "C8": {"Vzz_1e21_V_per_m2": 1.04, "asymmetry": 0.64}, "C9": {"Vzz_1e21_V_per_m2": 4.96, "asymmetry": 0.09}, "H1": {"Vzz_1e21_V_per_m2": 2.69, "asymmetry": 0.06, "isotope": "2H", "quadrupole_coupling_size_MHz": 0.186, "highest_NQR_line_MHz": 0.142}, "H2": {"Vzz_1e21_V_per_m2": 2.76, "asymmetry": 0.03, "isotope": "2H", "quadrupole_coupling_size_MHz": 0.191, "highest_NQR_line_MHz": 0.145}, "H3": {"Vzz_1e21_V_per_m2": 2.75, "asymmetry": 0.03, "isotope": "2H", "quadrupole_coupling_size_MHz": 0.19, "highest_NQR_line_MHz": 0.144}, "H4": {"Vzz_1e21_V_per_m2": 2.73, "asymmetry": 0.04, "isotope": "2H", "quadrupole_coupling_size_MHz": 0.189, "highest_NQR_line_MHz": 0.143}, "H5": {"Vzz_1e21_V_per_m2": 2.73, "asymmetry": 0.04, "isotope": "2H", "quadrupole_coupling_size_MHz": 0.189, "highest_NQR_line_MHz": 0.143}, "H6": {"Vzz_1e21_V_per_m2": 2.71, "asymmetry": 0.03, "isotope": "2H", "quadrupole_coupling_size_MHz": 0.187, "highest_NQR_line_MHz": 0.141}, "H7": {"Vzz_1e21_V_per_m2": 2.7, "asymmetry": 0.04, "isotope": "2H", "quadrupole_coupling_size_MHz": 0.187, "highest_NQR_line_MHz": 0.142}, "H8": {"Vzz_1e21_V_per_m2": 2.69, "asymmetry": 0.04, "isotope": "2H", "quadrupole_coupling_size_MHz": 0.186, "highest_NQR_line_MHz": 0.142}, "H9": {"Vzz_1e21_V_per_m2": 2.63, "asymmetry": 0.04, "isotope": "2H", "quadrupole_coupling_size_MHz": 0.182, "highest_NQR_line_MHz": 0.138}, "H10": {"Vzz_1e21_V_per_m2": 2.69, "asymmetry": 0.02, "isotope": "2H", "quadrupole_coupling_size_MHz": 0.186, "highest_NQR_line_MHz": 0.14}, "H11": {"Vzz_1e21_V_per_m2": 2.76, "asymmetry": 0.02, "isotope": "2H", "quadrupole_coupling_size_MHz": 0.191, "highest_NQR_line_MHz": 0.144}, "H12": {"Vzz_1e21_V_per_m2": 2.75, "asymmetry": 0.01, "isotope": "2H", "quadrupole_coupling_size_MHz": 0.19, "highest_NQR_line_MHz": 0.143}, "H13": {"Vzz_1e21_V_per_m2": 2.75, "asymmetry": 0.05, "isotope": "2H", "quadrupole_coupling_size_MHz": 0.19, "highest_NQR_line_MHz": 0.145}, "H14": {"Vzz_1e21_V_per_m2": 2.72, "asymmetry": 0.03, "isotope": "2H", "quadrupole_coupling_size_MHz": 0.188, "highest_NQR_line_MHz": 0.143}, "Br": {"Vzz_1e21_V_per_m2": 65.8, "asymmetry": 0.01, "isotope": "79Br", "quadrupole_coupling_size_MHz": 491, "highest_NQR_line_MHz": 245}, "Cl1": {"Vzz_1e21_V_per_m2": 37.7, "asymmetry": 0.01, "Vzz_axis": "towards a neighbouring C", "isotope": "35Cl", "quadrupole_coupling_size_MHz": 74.4, "highest_NQR_line_MHz": 37.2}, "Cl2": {"Vzz_1e21_V_per_m2": 38.5, "asymmetry": 0.03, "Vzz_axis": "towards a neighbouring C", "isotope": "35Cl", "quadrupole_coupling_size_MHz": 76.0, "highest_NQR_line_MHz": 38.0}, "Cl3": {"Vzz_1e21_V_per_m2": 37.9, "asymmetry": 0.03, "Vzz_axis": "towards a neighbouring C", "isotope": "35Cl", "quadrupole_coupling_size_MHz": 74.8, "highest_NQR_line_MHz": 37.4}}}, "ground_state": {"method": "r²SCAN+rVV10", "program": "dft", "energy_above_hull_meV_per_atom": 95, "magnetic_order": "none"}, "notes_on_the_results": {"notes": ["By Löwdin's projections, Cl1's p orbital along the axis of Vzz holds 1.25 electrons, and the two across it 1.94 each on average; Cl2's p orbital along the axis of Vzz holds 1.24 electrons, and the two across it 1.94 each on average; Cl3's p orbital along the axis of Vzz holds 1.25 electrons, and the two across it 1.94 each on average. These counts move charge from anions to cations, so they compare only between sites with like neighbours, and to about 0.03 electron. In our tests such counts followed large changes of a gradient, but not always those of about 10%.", "Where the asymmetry is near 1, Vzz's sign and axis say little."]}, "run_times": {"this_property": ["r²SCAN+rVV10 single point with electric field gradients (54 atoms, 75 k-points): 20 s on 16 vCPUs (AMD EPYC).", "r²SCAN+rVV10 single point (54 atoms, 75 k-points): 36 s on 16 vCPUs (AMD EPYC).", "Together these used 15 vCPU-minutes."]}}